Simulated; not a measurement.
{"formula": "Sn2PSe", "space_group": "R-3m", "property": "orbital make-up of the electronic states", "method": {"name": "r²SCAN, with Löwdin's projections of the states", "program": "our DFT code", "known_error": "In our tests on 61 crystals, our DFT code and VASP agreed within 0.05 eV on a centre and 1 point on a share nine times in ten, but another choice of orbitals often changes a share by 10 to 60% of itself, and typically moves a centre by 0.1 eV, or by 0.3 for an early metal's d and 0.7 for a metal's p."}, "notes": ["Our DFT code projects the states on free atoms' orbitals, made orthogonal by Löwdin's method, and our own script averages over energy, so counts and shares are approximate.", "A shell's centre is the mean energy of the middle 80% of its filled states, over all its element's atoms, and its marks are the means around their 10% and 90% points. Its count includes its share of the bonds, so a formally empty shell has one too.", "Energies are from the Fermi level, and states are counted down to −17 eV. A shell may have gaps between its marks, so its centre is a mean and needn't be a level. Weight in a distant band can pull a mark far out, and the centre too.", "Densities of states are of both spins, and are converged to about 5%, except beside narrow peaks and in dips. Those at the Fermi level are averaged over about 0.1 eV, so beside a steep edge they take in its tail.", "The rest of the states lies in shells that aren't named, such as most elements' outer s, or in no orbital, as between the atoms.", "These states are calculated without spin–orbit coupling, which would split Se 4p and Sn 5p."], "values": {"filled_shells": {"Sn 5s": {"electrons_per_atom": 1.7, "centre_eV": -6.3, "lower_mark_eV": -10.3, "upper_mark_eV": -0.9}, "Sn 5p": {"electrons_per_atom": 1.9, "centre_eV": null, "lower_mark_eV": null, "upper_mark_eV": -1.0}, "P 3p": {"electrons_per_atom": 3.7, "centre_eV": -3.41, "lower_mark_eV": -7.5, "upper_mark_eV": -0.9}, "Se 4p": {"electrons_per_atom": 4.4, "centre_eV": -3.39, "lower_mark_eV": -6.7, "upper_mark_eV": -1.2}}, "states_at_the_fermi_level_per_eV_per_atom": 0.45, "mean_states_per_eV_per_atom_in_ranges_from_the_fermi_level": {"−1.5 to 0 eV": 0.36, "−0.3 to 0 eV": 0.55, "0 to 0.3 eV": 0.38, "0 to 1.5 eV": 0.21}, "shares_at_the_fermi_level_percent": {"Sn 5s": 25, "P 3p": 24, "Sn 5p": 23, "Se 4p": 23, "the rest": 5}, "states_at_the_fermi_level_per_eV_per_atom_of_its_element": {"Sn 5s": 0.23, "Sn 5p": 0.21, "P 3p": 0.43, "Se 4p": 0.41}}, "structure": {"cell": {"a": 4.049, "c": 20.236}, "sites": [["Sn", "6c", 0, 0, 0.2573], ["P", "3a", 0, 0, 0], ["Se", "3b", 0, 0, 0.5]], "relaxed_in": "r²SCAN", "starting_structure": "a calculated one from the Alexandria database"}, "ground_state": {"method": "r²SCAN", "program": "our DFT code", "energy_above_hull_meV_per_atom": 87, "magnetic_order": "none"}, "notes_on_the_results": {"notes": ["Part of Sn 5p lies far down, among the s bands, which pull its lower mark down to −12.2 eV, and can pull its centre too, which comes out at −4.53 eV, so neither is given as a value.", "Within 1.5 eV of the Fermi level the density of states, per eV and atom and averaged over about 0.1 eV, is highest (0.58) at −0.15 eV. It stays above half of that from −0.88 to +0.33 eV. Within 1.5 eV of the Fermi level it is lowest (0.044) at +1.00 eV."]}, "run_times": {"this_property": ["Our DFT code, r²SCAN single point with density of states (4 atoms, 10×10×10 k-mesh, 19×19×19 k-mesh for the density of states): 15 s on 16 vCPUs (AMD EPYC)."]}}